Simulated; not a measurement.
{"formula": "LiTlSn2Br6", "space_group": "R3", "property": "Bader charges", "method": {"name": "r²SCAN+rVV10, with Bader's analysis of the density", "program": "our DFT code", "known_error": "In our tests on over 100 crystals, our DFT code's and VASP's mean charges of an element differed by 0.01 e in the median, and by about 0.3 e at most, in perchlorates, where our DFT code's match a calculation with all the electrons."}, "notes": ["A Bader charge is not an oxidation state: in a salt it's usually smaller, and in an alloy it also counts how the atoms share the space.", "Our own script averages the atoms' charges, and gives any maximum of the density on a bond between two like atoms of a non-metal or metalloid to those atoms.", "The values leave out spin–orbit coupling.", "The remaining notes are on the crystal's structure and ground state.", "Without spin–orbit coupling, the gap in r²SCAN+rVV10 of a halide of Tl or Pb is typically about 10% too narrow.", "With spin–orbit coupling a gap in r²SCAN+rVV10 is usually too narrow, so it needn't be nearer the real one than the gap without."], "values": {"mean_charges_e": {"Li": 0.92, "Tl": 0.69, "Sn": 1.18, "Br": -0.66}, "mean_basin_volumes_Å3": {"Li": 4.1, "Tl": 32.9, "Sn": 24.0, "Br": 39.6}}, "structure": {"cell": {"a": 7.321, "c": 21.119}, "sites": [["Li", "3a", 0, 0, 0], ["Tl", "3a", 0, 0, 0.4858], ["Sn", "3a", 0, 0, 0.189], ["Sn", "3a", 0, 0, 0.6717], ["Br", "9b", 0.0253, 0.3228, 0.9229], ["Br", "9b", 0.0533, 0.71, 0.7437]], "relaxed_in": "r²SCAN+rVV10", "starting_structure": "a calculated one from the Alexandria database"}, "ground_state": {"method": "r²SCAN+rVV10", "program": "our DFT code", "energy_above_hull_meV_per_atom": 72, "magnetic_order": "none"}, "run_times": {"this_property": ["Our DFT code, r²SCAN+rVV10 single point with Bader charges (10 atoms, 5×5×5 k-mesh): 56 s on 4 vCPUs (Intel Xeon)."]}}